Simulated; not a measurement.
{"step": "AlH(CH2CHCH2)* → Al(CH2CHCH2)* + H*", "face": "CoAl(110)", "about": "Part of a network of reactions for the thermal atomic layer deposition of CoAl on itself. The slab was cut from the crystal at rev-vdW-DF2's lattice (a = 2.839 Å), and is 6.2 Å thick, with its lowest 50% of atoms held and Al and Co outermost. It's the face that NiAl and RhAl have lowest in rev-vdW-DF2, and its surface energy is 5% above that of CoAl's own lowest, (210), at the middle of the film's range of chemical potentials. In rev-vdW-DF2's tests of this slab with Cl, CO and an adatom, a finer k-mesh than the energies' moved an energy of adsorption by up to 0.02 eV (0.8%), a wider cell (where the site was the same) by 0.006 eV (0.3%), and more held layers by 0.04 eV (1.9%), where the percentages are of those energies' mean size. The clean slab has no moment in rev-vdW-DF2, but r²SCAN+rVV10 has a magnetic state that is 41 meV an atom lower, which isn't used.", "method": "Plane-wave PAW DFT in our DFT code. rev-vdW-DF2 made the structures and vibrations, from starts that learned potentials proposed, and r²SCAN+rVV10, optB88-vdW and RPBE are single points on those structures. optB88-vdW is close kin to rev-vdW-DF2, so their agreement shows little, and RPBE has no dispersion, so it binds large fragments too weakly. A star marks what is adsorbed. Each fragment is alone in its cell on a clean face, where a film that grows is crowded and rough. Energies are electronic, with no zero-point energy unless they say so. The slab is Al32Co32, with its lowest 32 atoms held, in a cell of 0.91 nm² by 22.5 Å, with a dipole correction. Its k-mesh is 2×2 shifted for structures and 3×3 shifted for energies, which are extrapolated from a Gaussian smearing of 0.2 eV. Each energy had a search for lower electronic states. rev-vdW-DF2's also tested for a magnet, and the other methods have spin only where it found one. Wavenumbers are with the slab held still, so by the reduced mass the stretch of a bond to one of its atoms is too low, by up to about half where that atom is much the lighter. Reactants and products are each at their lowest found, and apart, from runs that aren't among those timed here. Atoms count as bonded within 1.22 times the sum of their covalent radii plus 0.1 Å, and hollows of different stacking aren't told apart.", "search": "The learned potential PET-MAD began 18 scans and 40 guesses with the bonds half made, and refined the lowest, which it also tried at 24 other places. Another learned potential climbed from 32 copies of the lowest tops. DFT tried 4 of the lowest paths, and a lower one may exist. Moves between sites and conformers are taken to be faster than the step. One calculator jumped between all these structures, which is the likely cause of any warning on its trajectory's energy.", "known_errors": ["Against 15 barriers of small molecules on Ru, Rh, Ir and NiAl, derived from measurements (three are those of functionals that match molecular beams, one of them RPBE), the mean absolute error was 0.41 eV (46% of the mean size) in rev-vdW-DF2, 0.50 (55%) in r²SCAN+rVV10, 0.35 (39%) in optB88-vdW and 0.16 (18%) in RPBE. On average rev-vdW-DF2 put the 7 from the gas 0.56 eV (77%) too low, the 5 splittings on the surface 0.29 eV (31%) too low and the 3 recombinations 0.28 eV (22%) too high. In rev-vdW-DF2, 29 differences between them of over 0.2 eV (0.87 on average) were 58% off, and 86% had the right sign. So rev-vdW-DF2 missed our pass mark (0.2 eV and 25%, with differences under 50% off and 85% right in sign). RPBE met it. Trends between faces are barely tested. No measured case had a halogen, a precursor or a large ligand, or was on Mo or a silicide.", "In all 26 whole reactions that were checked against tabulated enthalpies (of metal halides, carbonyls and RuO₄), all four methods put the way from the gaseous precursor to the film too far uphill, by a mean 1.6 to 1.9 eV a molecule (47% to 57% of the mean size). Their spread doesn't show this error, and how it's shared among the steps is unknown.", "A random 162 steps were searched again on PET-MAD alone, about three times as hard and from another seed. In rev-vdW-DF2 its top was over 0.1 eV lower (about 14% of a typical barrier) in 24, and that much higher in 11. Only 10 of the lower ones were converged saddles that lead to the products, and those were at most 0.5 eV lower.", "As a test of the program alone, VASP made r²SCAN+rVV10 single points on the same structures for 1099 steps of smaller fragments without spin. Its barriers differed from our DFT code's by a mean 0.004 eV (0.6% of their mean size), and by at most 0.03."], "outcome": "The top is a saddle that was converged on DFT's forces, with a negative curvature along its mode. DFT relaxations from its two sides gave the structures before and after it. Those could stop at 0.05 eV/Å, so either may be a shelf and no true minimum.", "top_above_the_reactants_eV": {"rev-vdW-DF2": 0.03, "r²SCAN+rVV10": 0.05, "optB88-vdW": 0.05, "RPBE": 0.04, "range": "0.02 eV, of values near zero (0.02 eV without RPBE)"}, "reaction_energy_eV": {"rev-vdW-DF2": -0.51, "r²SCAN+rVV10": -0.51, "optB88-vdW": -0.49, "RPBE": -0.52, "range": "0.03 eV, 6% of their mean size (0.02 eV without RPBE)", "signs": "agree"}, "rates": {"about": "By transition-state theory, at kT/h over the highest in free energy of the top and the two sides, with no tunnelling, diffusion or count of equivalent paths. Where two fragments meet, a constant is per site, and is to be multiplied by both coverages. The adsorbate's atoms vibrate harmonically on a rigid slab, with imaginary modes and those under 50 cm⁻¹ raised to that, which understates the entropy of what is loosely bound.", "°C": [200, 300, 400], "forward": {"rev-vdW-DF2_zero_point_change_to_the_top_eV": -0.04, "rev-vdW-DF2_prefactor_over_the_top_at_300_°C_per_s": "9.3e+12", "log10_rate_constant_per_s": {"rev-vdW-DF2": [13.0, 13.0, 13.0], "r²SCAN+rVV10": [12.8, 12.9, 12.9], "optB88-vdW": [12.8, 12.9, 13.0], "RPBE": [12.9, 13.0, 13.0], "range": [0.2, 0.1, 0.1], "range_without_RPBE": [0.2, 0.1, 0.1]}}, "backward": {"rev-vdW-DF2_zero_point_change_to_the_top_eV": -0.05, "rev-vdW-DF2_prefactor_over_the_top_at_300_°C_per_s": "8.1e+12", "log10_rate_constant_per_s": {"rev-vdW-DF2": [7.6, 8.5, 9.2], "r²SCAN+rVV10": [7.4, 8.4, 9.1], "optB88-vdW": [7.7, 8.7, 9.3], "RPBE": [7.4, 8.4, 9.1], "range": [0.3, 0.3, 0.2], "range_without_RPBE": [0.3, 0.3, 0.2]}}}, "in_rev-vdW-DF2": {"apart": {"AlH(CH2CHCH2)*": "Al to 2 Al and 2 Co; C to 1 Al and 2 Co; H to 1 Co (×3)", "Al(CH2CHCH2)*": "Al to 2 Al and 2 Co; C to 1 Al and 2 Co; H to 1 Co; C to 1 Co", "H*": "H to 2 Co"}, "along_the_path": {"before": {"eV_against_the_top_on_the_structures_mesh": -0.03, "parting_Al1–H10_Å": 1.94, "bonded": "Al to 2 Al and 2 Co; C to 1 Al and 2 Co; H to 1 Co (×3)"}, "top": {"eV_against_the_top_on_the_structures_mesh": 0.0, "parting_Al1–H10_Å": 2.36, "bonded": "Al to 2 Al and 2 Co; C to 1 Al and 2 Co; H to 1 Co (×3)"}, "after": {"eV_against_the_top_on_the_structures_mesh": -0.16, "parting_Al1–H10_Å": 3.11, "bonded": "Al to 2 Al and 2 Co; C to 1 Al and 2 Co; H to 1 Co (×2); H to 2 Co"}}, "at_the_top": {"bonds_to_the_slab_Å": {"Al1–Co(s)": [2.28, 2.39], "Al1–Al(s)": [2.69, 2.79], "C2–Co(s)": [2.12, 2.2], "C2–Al(s)": [2.27], "H3–Co(s)": [1.78], "H4–Co(s)": [1.72], "H10–Co(s)": [1.54]}, "own_bonds_Å": {"C2–H3": 1.17, "C2–H4": 1.18, "C2–C5": 1.42, "Al1–C7": 2.08, "C5–C7": 1.44}, "bader_charge_e": 0.15, "bader_charges_e": {"Al1": 1.47, "C2": -0.5, "C5": -0.07, "C7": -0.54}, "work_function_eV": {"clean": 5.0, "with_it": 3.94}, "d_band_centre_of_the_bonded_atoms_when_clean_eV": -0.72, "largest_move_of_a_slab_atom_Å": 0.22, "wavenumbers_cm-1": "330i 107 158 179 213 242 256 293 354 401 475 498 695 720 864 881 940 1058 1112 1207 1279 1295 1389 1451 1731 2124 2230 2983 3016 3063", "structure_Å": "Al1 0.00 0.00 1.70; C2 2.89 -1.71 1.50; H3 2.69 -2.85 1.66; H4 4.05 -1.49 1.54; C5 2.30 -0.90 2.51; H6 2.88 0.01 2.73; C7 1.04 -1.01 3.19; H8 1.00 -0.51 4.16; H9 0.56 -2.00 3.19; H10 1.61 1.66 1.23; Al(s) 1.63 -0.94 -0.22; Al(s) -1.69 1.39 -0.04; Co(s) -0.83 -0.96 -0.19; Co(s) 0.82 1.38 -0.07; Co(s) 4.09 -1.06 -0.12; Co(s) 2.52 -3.20 -0.07"}}, "run_times": ["a search for a fragment's poses with the learned potential PET-MAD (74 atoms): 686 s on 16 vCPUs (AMD EPYC).", "a search for a step's saddles with the learned potential PET-MAD (74 atoms): 549 s on 16 vCPUs (AMD EPYC).", "rev-vdW-DF2 search for a saddle and its ends in our DFT code, with the learned potential PET-MAD choosing the steps, 2 runs (74 atoms): 278 to 527 s each on 16 vCPUs (AMD EPYC).", "rev-vdW-DF2 relaxation of a slab in our DFT code (64 atoms): 17 s on 16 vCPUs (AMD EPYC).", "rev-vdW-DF2 single point on a slab in our DFT code, with a search for lower electronic states, 3 runs (64 to 74 atoms): 11 to 872 s each on 16 vCPUs (AMD EPYC).", "r²SCAN+rVV10 single point on a slab in our DFT code, with a search for lower electronic states, 2 runs (64 to 74 atoms): 62 to 146 s each on 16 vCPUs (AMD EPYC).", "optB88-vdW single point on a slab in our DFT code, with a search for lower electronic states, 2 runs (64 to 74 atoms): 23 to 56 s each on 16 vCPUs (AMD EPYC).", "RPBE single point on a slab in our DFT code, with a search for lower electronic states, 2 runs (64 to 74 atoms): 15 to 43 s each on 16 vCPUs (AMD EPYC).", "searches for saddles and their ends with a learned potential, and not DFT (74 atoms): 23 s on one shared H100.", "rev-vdW-DF2 force constants of an adsorbate by finite differences in our DFT code, 2 runs (74 atoms): 329 to 395 s each on 16 vCPUs (AMD EPYC)."]}